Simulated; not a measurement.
{"formula": "KGeO(PO4)", "space_group": "Pna2_1", "property": "effective masses", "method": {"name": "r²SCAN without spin–orbit coupling or phonons, as the bare bands' conductivity masses, averaged over each edge's carriers at 300 K", "program": "The DFT code and BoltzTraP2 26.3.1", "known_error": "We have no test on bands as narrow as its holes', whose masses depend strongly on the functional, and whose real carriers often hop as small polarons, while in our tests the electrons' masses of 12 semiconductors were 8% off HSE06's."}, "notes": ["A carrier's mass is the harmonic mean over directions.", "The distance to the next band is the least at one k-point, among the states within 0.1 eV of the edge.", "Values are capped at 50 mₑ. A heavier mass is only rough, and the interpolation's noise can make it far too light.", "The remaining notes are on the crystal's structure and ground state.", "The gap in r²SCAN is typically 20 to 30% too narrow, by our tests."], "structure": {"cell": {"a": 12.619, "b": 6.305, "c": 10.069}, "sites": [["K", "4a", 0.1087, 0.1889, 0], ["K", "4a", 0.1192, 0.779, 0.253], ["Ge", "4a", 0.1294, 0.498, 0.5641], ["Ge", "4a", 0.2489, 0.754, 0.8131], ["P", "4a", 0.0024, 0.6668, 0.8144], ["P", "4a", 0.1799, 0.0037, 0.5623], ["O", "4a", 0.0141, 0.4831, 0.4336], ["O", "4a", 0.0172, 0.5262, 0.6899], ["O", "4a", 0.0986, 0.812, 0.837], ["O", "4a", 0.0957, 0.1933, 0.2912], ["O", "4a", 0.1098, 0.1961, 0.5934], ["O", "4a", 0.109, 0.8115, 0.5323], ["O", "4a", 0.2235, 0.4668, 0.4302], ["O", "4a", 0.2298, 0.5465, 0.6881], ["O", "4a", 0.243, 0.46, 0.1773], ["O", "4a", 0.2456, 0.5413, 0.9432]], "relaxed_in": "r²SCAN", "starting_structure": "a measured one from the Crystallography Open Database"}, "values": {"electron_mass_mₑ": 0.49, "electron_masses_by_direction_mₑ": {"along c": 0.42, "along b": 0.5, "along a": 0.55}, "electron_density_of_states_mass_mₑ": 0.48, "effective_density_of_conduction_states_at_300_K_per_cm3": 8.4e+18, "conduction_bottom_at": "Γ", "distance_to_the_next_conduction_band_eV": 0.63, "hole_mass_mₑ": 5.9, "hole_masses_by_direction_mₑ": {"along c": 2.2, "along b": 23, "along a": "over 50"}, "hole_density_of_states_mass_mₑ": 9.9, "effective_density_of_valence_states_at_300_K_per_cm3": 7.8e+20, "valence_top_at": "Γ", "distance_to_the_next_valence_band_eV": 0.0}, "ground_state": {"method": "r²SCAN", "program": "dft", "energy_above_hull_meV_per_atom": 0, "magnetic_order": "none"}, "notes_on_the_results": {"notes": ["Holes, whose edge lies at Γ: 2.19 mₑ along c, 23.0 along b and 150 along a, with a harmonic mean of 5.93. Their density-of-states mass, with all bands and valleys, is 9.88 mₑ. At the edge's own wavevector, the next band lies 0.01 eV lower. Among the states within 0.1 eV of the edge, that vertical distance falls to zero."]}, "run_times": {"this_property": ["r²SCAN single point with band energies, 6 runs (64 atoms, 12 k-points): from 25 s (bands at 9 k-points) to 8.9 min (bands at 320 k-points) on 16 vCPUs (AMD EPYC), summing to 20 min.", "BoltzTraP2, band interpolation and Boltzmann transport (64 atoms, 10 bands, 213 irreducible k-points): 7 s on 4 vCPUs (AMD EPYC).", "Together these used 5.4 vCPU-hours."]}}